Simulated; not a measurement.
{"formula": "NaAgZn2Br6", "space_group": "C2/c", "property": "spin–orbit splittings at the band edges", "method": {"name": "r²SCAN with spin–orbit coupling", "program": "dft", "known_error": "In our tests on 11 semiconductors with no atom heavier than tellurium, r²SCAN's split-off energies were typically 5% under the measured ones (in Carrier and Wei, arXiv:cond-mat/0403409), while its gaps are usually too narrow, and its spin splittings have had only one test against measurement (Sakano et al., arXiv:1205.3005)."}, "notes": ["The bands, and so the gap, were made self-consistent with spin–orbit coupling, with no atom moved.", "The crystal has an inversion, which with time reversal keeps every level twofold, so no band's spins are split.", "Coordinates of k are in the reciprocal axes of the conventional cell.", "The remaining notes are on the crystal's structure and ground state.", "r²SCAN+rVV10 puts Cu's and Ag's filled d levels too high, so such a compound's gap is typically 1 to 2 eV too narrow, and can close."], "structure": {"cell": {"a": 13.362, "b": 12.137, "c": 6.987, "beta": 102}, "sites": [["Na", "4e", 0, 0.2308, 0.25], ["Ag", "4e", 0, 0.6033, 0.25], ["Zn", "8f", 0.2004, 0.0883, 0.7899], ["Br", "8f", 0.1171, 0.4188, 0.1359], ["Br", "8f", 0.1353, 0.2517, 0.6256], ["Br", "8f", 0.1326, 0.0724, 0.0904]], "relaxed_in": "r²SCAN+rVV10", "starting_structure": "a calculated one from the Alexandria database"}, "values": {"r²SCAN_gap_without_the_coupling_eV": 2.7, "r²SCAN_gap_with_the_coupling_eV": 2.67, "valence_top_at": "zone-boundary point k = (1, 0, 0)", "conduction_bottom_at": "Γ", "valence_spin_splitting_meV": 0, "valence_spin_splitting_coefficient_α_eV_Å": 0, "conduction_spin_splitting_meV": 0, "conduction_spin_splitting_coefficient_α_eV_Å": 0}, "ground_state": {"method": "r²SCAN+rVV10", "program": "dft", "energy_above_hull_meV_per_atom": 21, "magnetic_order": "none"}, "notes_on_the_results": {"notes": ["Without the coupling, neither edge is a threefold level that lies clear of the other bands, so no split-off energy is given."]}, "run_times": {"this_property": ["r²SCAN single point (20 atoms, 24 k-points): 8 s on 4 vCPUs (AMD EPYC).", "r²SCAN single point (20 atoms, 75 k-points): 14 s on 16 vCPUs (Intel Xeon).", "r²SCAN single point with band energies (20 atoms, 24 k-points, bands at 56 k-points): 19 s on 16 vCPUs (Intel Xeon).", "r²SCAN single point with band energies (20 atoms, 24 k-points, bands at 10 k-points): 10 s on 4 vCPUs (AMD EPYC).", "r²SCAN+SOC single point with band energies (20 atoms, 24 k-points, with a search for the band edges over many further k-points): 30 s on 16 vCPUs (Intel Xeon).", "Together these used 18 vCPU-minutes."]}}